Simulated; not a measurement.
{"material": "amorphous Ge₃₂Sb₂₇Se₄₁", "nominal_atomic_percent": {"Ge": 32.0, "Sb": 27.0, "Se": 41.0}, "how_its_cells_were_made": "A learned potential (a NEP) cooled 6 melts of about 100 atoms (starting temperature 1200 K) at 0.7 K/ps, under 0.3 GPa, and another, PET-MAD, annealed them. VASP, in r²SCAN+rVV10 without spin, then relaxed each glass's atoms and volume at 0 K. The melts were cooled under a load, which was chosen to bring six trial glasses near their measured densities. So fast a quench leaves more disorder than a real glass has, and the composition may really crystallise or unmix.", "cell": "Number 5 of 6. One cell's values scatter about the glass's.", "atoms_in_the_cell": {"Ge": 31, "Sb": 26, "Se": 40}, "structure": {"method": "A learned potential's quench, last relaxed in r²SCAN+rVV10 by our DFT code.", "cubic_cell_side_angstrom": 14.097, "positions_angstrom": {"Ge": [[13.56, 2.71, 13.83], [7.61, 8.78, 0.62], [9.94, 5.14, 8.65], [4.13, 8.14, 1.03], [2.96, 7.07, 8.75], [3.87, 1.7, 2.37], [10.58, 10.44, 1.58], [2.41, 7.72, 6.42], [12.26, 9.52, 4.79], [6.61, 1.65, 0.38], [3.36, 10.03, 5.18], [0.79, 6.88, 1.25], [13.12, 11.08, 8.19], [8.98, 8.57, 7.32], [6.89, 13.59, 11.82], [11.88, 4.2, 11.13], [1.44, 10.72, 8.9], [12.62, 7.02, 12.53], [0.17, 6.7, 6.47], [11.34, 1.68, 10.68], [7.42, 11.09, 9.0], [2.71, 1.26, 5.15], [4.44, 12.72, 6.87], [3.73, 13.28, 13.78], [8.63, 6.45, 10.62], [6.61, 5.12, 0.82], [0.09, 10.0, 3.32], [10.09, 13.7, 8.84], [6.18, 4.63, 8.41], [10.42, 0.49, 1.95], [5.06, 2.69, 12.89]], "Sb": [[10.9, 3.4, 4.98], [13.9, 13.1, 11.58], [12.85, 13.45, 2.65], [8.11, 1.14, 7.59], [0.99, 4.66, 2.88], [6.06, 6.72, 4.93], [13.96, 4.41, 7.94], [11.74, 12.16, 4.96], [7.5, 4.55, 6.03], [2.22, 4.64, 9.61], [3.01, 3.37, 0.39], [10.39, 8.38, 3.31], [7.47, 2.75, 9.91], [5.12, 1.19, 10.62], [13.14, 11.09, 1.03], [13.04, 1.5, 5.03], [5.59, 7.04, 9.5], [2.06, 10.05, 12.69], [12.6, 13.74, 7.29], [8.15, 9.56, 4.57], [3.87, 3.67, 7.49], [8.87, 12.33, 4.82], [12.37, 8.51, 7.21], [3.48, 5.57, 5.32], [4.83, 10.01, 11.58], [6.25, 8.49, 7.17]], "Se": [[13.31, 5.97, 4.34], [4.57, 5.72, 1.84], [9.11, 12.38, 2.08], [2.66, 11.44, 0.83], [9.57, 6.26, 6.52], [10.5, 2.96, 7.63], [7.41, 3.2, 2.0], [9.53, 8.52, 9.77], [2.57, 0.05, 7.18], [8.35, 0.53, 13.39], [3.62, 10.59, 7.75], [9.46, 9.75, 13.64], [5.09, 12.25, 4.75], [2.18, 12.39, 10.58], [13.62, 1.03, 9.91], [8.58, 12.3, 10.85], [13.97, 4.66, 12.38], [6.32, 4.68, 12.59], [9.5, 11.57, 7.67], [6.18, 13.34, 8.4], [12.63, 7.46, 0.86], [10.42, 5.64, 12.47], [1.53, 8.59, 10.09], [9.56, 1.3, 4.23], [8.4, 6.6, 1.26], [5.77, 11.87, 13.19], [1.78, 8.31, 2.93], [6.52, 9.91, 2.36], [5.94, 8.1, 13.07], [2.03, 0.36, 3.07], [5.4, 14.06, 1.63], [11.67, 1.48, 13.14], [2.3, 7.36, 13.43], [12.94, 3.45, 1.88], [4.77, 2.27, 4.52], [1.43, 1.39, 13.65], [1.07, 2.98, 5.55], [1.26, 11.4, 4.86], [12.53, 11.15, 10.62], [12.27, 5.91, 9.39]]}}, "density": {"method": "The volume that VASP's r²SCAN+rVV10 gave after the learned potential's quench.", "known_error": "It was about 4% under the measured density in 32 chalcogenide glasses and films.", "g_per_cm3": 5.08}, "thermal_conductivity": {"method": "Calculated by the harmonic theory of Allen and Feldman, in r²SCAN+rVV10 without spin, by our plane-wave PAW DFT code. That relaxed the cell's atoms again at its volume, to 0.003 eV/Å, and found its force constants by perturbation theory, at 300 eV and Γ. They were interpolated to 4×4×4 wavevectors. The long-ranged forces of the Born charges are left out in this cell, where the filled and empty levels at that k-point, which may be a defect's, lie within 0.5 eV, and the levels there are smeared by 0.05 eV. A mode's diffusivity sums its couplings to the others by the heat flux, and we gave that sum's delta function a Gaussian's standard deviation of 0.4 meV, which is four spacings of the lower half of the modes. The modes have Bose–Einstein statistics, and the structure is frozen at every temperature. Anharmonicity, the long free paths of sound waves, any electrons' heat and a film's interfaces are left out.", "known_error": "It usually reads low, and it failed its check on changes. For about 35 chalcogenide glasses and films at room temperature, it gave a median of about 0.75 of the measured value, and 0.6 to 1.15 for eight in ten. Most bulk selenides read about 0.7, as did Ge₂Sb₂Te₅, the best-measured film, while one laboratory's films and two Te-rich glasses mostly read high. It followed the changes among bulk Ge–Ga–Se glasses, but among like tellurides it did worse than assuming none. Other temperatures are unchecked, and many such glasses soften or crystallise below 600 K.", "at_300_k_w_per_m_k": 0.154, "along_x_y_and_z_at_300_k_w_per_m_k": [0.142, 0.171, 0.15], "by_temperature_w_per_m_k": {"100 K": 0.141, "150 K": 0.149, "200 K": 0.152, "250 K": 0.153, "300 K": 0.154, "400 K": 0.155, "500 K": 0.156, "600 K": 0.156}}, "run_times": ["r²SCAN+rVV10 relaxation, perturbation theory and Allen–Feldman sums in our DFT code (97 atoms): 752 s on 16 vCPUs (AMD EPYC)."]}